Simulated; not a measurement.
{"formula": "WS2", "space_group": "P6_3/mmc", "property": "a dopant's or impurity's charge states, levels and formation energy", "of": {"defect": "C on W's site"}, "series": ["Guests on W's site in WS2 (P6_3/mmc)", "C on W's site in different crystals"], "results": {"r²SCAN+rVV10": {"method": {"name": "r²SCAN+rVV10 supercell at one k-point, searched from several starting structures in PBEsol, corrected for its size, and set against HSE06's band edges, with the energies of the states that are stable or nearly so from a larger supercell of 114 atoms at four k-points", "program": "VASP 6.6.1 for the supercells and the alignment of the band edges, and our DFT code for the host's permittivities, gap in HSE06 and competing phases, with our own scripts for the search, the relaxations and the size correction", "known_error": "As it's run here, against 16 measured levels of s and p elements on a site (12 in Si or Ge), this method was 0.09 eV off on average, or 7% of the gap (34% at worst), where guessing mid-gap is 31% off. That passed our mark. It gave no value for 2 more. The tests of the method as it's run here weren't blind: the calculation, and our rules for which values count, were refined after results on those cases had been seen, though nothing was fitted to them. Formation energies were checked only for 8 interstitial 3d metals in Si, and were 0.43 eV (16%) from measured ones on average, and mostly too low.", "formation_energies": "They are VASP's, all raised by 0.07 eV, which is our DFT code's difference from it on single points at a charge of −1, each with its own elements. That is because VASP's PAW files here are lighter."}, "values": {"host_band_gap_in_HSE06_eV": 1.58, "stable_charges": [0, -1, -2, -3], "transition_levels": [{"charges": "0/-1", "above_valence_band_eV": 0.6, "below_conduction_band_eV": 0.98}, {"charges": "-1/-2", "above_valence_band_eV": 1.2, "below_conduction_band_eV": 0.38}, {"charges": "-2/-3", "above_valence_band_eV": 1.43, "below_conduction_band_eV": 0.15}], "formation_energy_with_fermi_level_at_valence_band_top_eV": {"+1": 5.32, "0": 5.2, "-1": 5.8, "-2": 7.0, "-3": 8.43}, "formation_energy_with_fermi_level_in_mid_gap_eV": 5.01, "growth_for_these_energies": {"favours_the_defect": "most", "chemical_potentials_from_elements_at_0_K_eV": {"C": 0.0, "W": -2.74}, "in_equilibrium_with": ["elemental C", "elemental S"]}, "unpaired_electrons": {"0": 0, "-1": 1, "-2": null, "-3": 1}, "capture_of_a_carrier": {"check_of_the_relaxation_energy": {"method": "r²SCAN+rVV10 in VASP, on its own structures, corrected for each cell's size", "in_the_first_supercell_at_one_k_point_eV": 0.05, "in_114_atoms_with_four_k_points_eV": 0.04}, "charge_before": 0, "captures": "electron", "zero_phonon_line_eV": 0.98, "relaxation_energy_eV": 0.05, "mean_phonon_energy_meV": null, "huang_rhys_factor": null, "classical_barrier_to_nonradiative_capture_eV": null, "emission_peak_if_radiative_eV": 0.93, "emission_width_at_300_K_eV": 0.12}}, "bader_charges": {"method": "Bader's partition of r²SCAN+rVV10's density in our DFT code, on VASP's structures and spins, in units of e. They are usually much smaller than formal charges.", "by_the_cell's_charge": {"0": {"guest": -0.58, "atom_that_it_replaces": 1.46, "nearest_neighbours": [{"element": "S", "count": 3, "mean_charge": -0.22, "in_the_perfect_crystal": -0.73}]}, "−1": {"guest": -0.57, "atom_that_it_replaces": 1.46, "nearest_neighbours": [{"element": "S", "count": 3, "mean_charge": -0.24, "in_the_perfect_crystal": -0.73}]}, "−2": {"guest": -0.44, "atom_that_it_replaces": 1.46, "nearest_neighbours": [{"element": "S", "count": 3, "mean_charge": -0.31, "in_the_perfect_crystal": -0.73}]}, "−3": {"guest": -0.44, "atom_that_it_replaces": 1.46, "nearest_neighbours": [{"element": "S", "count": 3, "mean_charge": -0.34, "in_the_perfect_crystal": -0.73}]}}}, "second_code": {"method": "Our DFT code repeated the stable states in r²SCAN+rVV10 as single points on VASP's structures and spins, with its own PAW files and its own energies of the elements. It then searched each for a lower electronic state, with the spin free and the atoms held. The structures, the band edges, any change in a larger supercell and any hydrogen-like estimate are taken from the first calculation, so those aren't checked.", "levels_above_valence_band": {"(0/−1)": {"VASP_eV": 0.6, "dft_eV": 0.59, "difference_as_percent_of_the_gap": -0.6}, "(−1/−2)": {"VASP_eV": 1.2, "dft_eV": 1.19, "difference_as_percent_of_the_gap": -0.3}, "(−2/−3)": {"VASP_eV": 1.43, "dft_eV": 1.41, "difference_as_percent_of_the_gap": -1.3}}, "formation_energy_from_the_elements_in_mid_gap": {"VASP_eV": 7.69, "dft_eV": 7.75, "difference_as_percent": 0.8}, "search_by_charge": {"0": "It found no state more than 0.05 eV lower.", "−1": "It found no state more than 0.05 eV lower.", "−2": "It found no state more than 0.05 eV lower.", "−3": "It found no state more than 0.05 eV lower."}}, "g0w0": {"method": "Our DFT code ran G₀W₀ from r²SCAN, without spin–orbit coupling, on the host's own cell, with a k-mesh of 5×5×2, and on the defect's closed shells, with the supercell's 54 sites and one k-point. A closed shell's quasiparticle gives the level with the atoms held, and our own code corrects that for the cell's size, taking its charge as a point. It also adds the change that treating the layers as dielectric slabs makes to r²SCAN+rVV10's level in that cell. VASP's energy of the relaxation that follows is added where an electron leaves, and subtracted where one arrives. A level that takes several electrons at once is the mean of its steps. These levels weren't converged in the cell's size or checked against measurements, and a d or f level can depend strongly on the functional from which G₀W₀ starts.", "host's_gap_eV": 1.58, "levels": {"(0/−1)": {"r²SCAN+rVV10's_level_as_percent_of_HSE06's_gap": 38, "G₀W₀'s_level_above_its_valence_band_eV": 0.57, "as_percent_of_its_gap": 36, "steps": [{"from_charge": 0, "to_charge": -1, "G₀W₀'s_level_with_the_atoms_held_eV": 0.64, "r²SCAN+rVV10's_relaxation_energy_eV": 0.05, "change_in_a_larger_supercell_eV": -0.02}]}}}}, "HSE06": {"method": {"name": "HSE06 supercell at one k-point, with the atoms relaxed from where r²SCAN+rVV10 left them after a search in PBEsol, and corrected for its size, with r²SCAN+rVV10's changes of energy in a larger supercell of 114 atoms at four k-points", "program": "Our DFT code, after the semilocal runs in VASP 6.6.1, with our own scripts for the search, the relaxations and the size correction", "known_error": "As it's run here, against 18 measured levels of s and p elements on a site (13 in Si or Ge), this method was 0.08 eV off on average, or 9% of the gap (36% at worst), and mostly too high, where guessing mid-gap is 32% off. That passed our mark. The tests of the method as it's run here weren't blind: the calculation, and our rules for which values count, were refined after results on those cases had been seen, though nothing was fitted to them."}, "values": {"host_band_gap_eV": 1.59, "stable_charges": [0, -1, -2], "transition_levels": [{"charges": "0/-1", "above_valence_band_eV": 0.45, "below_conduction_band_eV": 1.14}, {"charges": "-1/-2", "above_valence_band_eV": 0.92, "below_conduction_band_eV": 0.67}]}}, "DD-RSH-CAM": {"method": {"name": "DD-RSH-CAM supercell at one k-point, with the atoms relaxed from where r²SCAN+rVV10 left them after a search in PBEsol, and corrected for its size, with r²SCAN+rVV10's changes of energy in a larger supercell of 114 atoms at four k-points", "program": "Our DFT code, after the semilocal runs in VASP 6.6.1, with our own scripts for the search, the relaxations and the size correction", "known_error": "As it's run here, against 16 measured levels of s and p elements on a site (13 in Si or Ge), this method was 0.10 eV off on average, or 10% of the gap (42% at worst), and mostly too high, where guessing mid-gap is 31% off. That passed our mark. It gave no value for 2 more. The tests of the method as it's run here weren't blind: the calculation, and our rules for which values count, were refined after results on those cases had been seen, though nothing was fitted to them."}, "values": {"host_band_gap_eV": 1.62, "stable_charges": [0, -1, -2], "transition_levels": [{"charges": "0/-1", "above_valence_band_eV": 0.5, "below_conduction_band_eV": 1.12}, {"charges": "-1/-2", "above_valence_band_eV": 0.93, "below_conduction_band_eV": 0.69}]}}}, "agreement": "The functionals r²SCAN+rVV10, HSE06 and DD-RSH-CAM agree that this defect can turn negative (an acceptor level), but not on its charges: in r²SCAN+rVV10 it is stable at a charge of 0, −1, −2 and −3; in HSE06 and DD-RSH-CAM at 0, −1 and −2. A level counts here however deep it is, and needn't dope the crystal. Of the levels that can be compared, (−1/−2) differs most: r²SCAN+rVV10, HSE06 and DD-RSH-CAM put it 76%, 58% and 57% of the way up their gaps, and differ by 19% of the gap. These results aren't independent: the hybrids start from r²SCAN+rVV10's structures and spins, or from each other's, and try no other charge, and r²SCAN+rVV10 takes HSE06's band edges. At a charge of −2 their spins differ, with a net moment of 2 μB in r²SCAN+rVV10, 0 μB in HSE06 and 0 μB in DD-RSH-CAM.", "formation_energy_from_the_elements_in_mid_gap": {"about": "The guest comes from its element at 0 K, and any atom that it replaces returns to its own, so no compound limits their chemical potentials. The Fermi level is in the middle of HSE06's gap, and each method has its own lowest charge there. The elements have r²SCAN's structures and magnetic orders in each method, but for weak moments and moves worth under 0.05 eV, and any change that r²SCAN found in a larger supercell is added in each. Unless it's noted otherwise, the r²SCAN and rev-vdW-DF2 values are VASP's, shifted by our DFT code's difference from it on single points in r²SCAN. The HSE06 value comes from the same code and supercells as its levels, with no dispersion forces. The rev-vdW-DF2 value comes from single points in VASP on r²SCAN's structures and spins, at each charge within 0.5 eV of the lowest in r²SCAN. HSE06's and rev-vdW-DF2's formation energies haven't been checked against measurements. HSE06's value rests on elemental W, and a hybrid is poorly suited to a metal with partly filled d bands.", "r²SCAN+rVV10": {"program": "VASP, shifted towards our DFT code", "charge": -1, "energy_eV": 7.75}, "HSE06": {"program": "our DFT code", "charge": -1, "energy_eV": 7.89, "by_charge_with_fermi_level_at_valence_band_top_eV": {"0": 8.24, "−1": 8.69, "−2": 9.61}}, "rev-vdW-DF2": {"program": "VASP, shifted towards our DFT code", "charge": -1, "energy_eV": 7.45}, "agreement": {"on_the_sign": "they agree", "spread_eV": 0.44, "spread_as_percent_of_the_mean_size": 6}}, "explaining_quantities": {"about": "These are for the first supercell, and the charges that came out stable, except those whose energy is only an estimate. Each functional relaxes from the last one's structure, and stops once it's predicted to gain under 8 meV more (16 in r²SCAN, after its first step), so distances may be a few hundredths of an Å off its own minimum, or still the last one's. One k-point can split bonds that should be equal, by as much as 6% for a soft centre in a narrow gap, and so a splitting of that size doesn't show a real distortion. A guest's move off its site may be false too. Orbitals are Kohn–Sham ones at the supercell's one k-point, which misses the band edges, and count from that functional's own valence-band top with no correction for the cell's charge, so they aren't transition levels. The nearest atoms needn't all be bonded.", "host_band_edges_on_r²SCAN+rVV10's_structure_with_the_mean_potentials_aligned": {"r²SCAN+rVV10": {"valence_band_top_eV": 0.0, "conduction_band_bottom_eV": 1.15}, "HSE06": {"valence_band_top_eV": -0.25, "conduction_band_bottom_eV": 1.33}}, "host_static_permittivity_in_r²SCAN_principal_values": [5.4, 13.3, 13.3], "r²SCAN+rVV10": {"moments_and_shares": "within VASP's atomic spheres", "nearest_atoms_of_the_replaced_atom_Å": {"S": [2.4, 2.4, 2.41, 2.41, 2.41, 2.41]}, "by_charge": {"0": {"nearest_atoms_Å": {"S": [1.79, 1.79, 1.8, 2.91], "W": [2.21, 2.62]}, "guest_off_its_site_Å": 1.18, "largest_move_of_a_host_atom_Å": 0.66, "the_cell's_moment_μB": 0, "highest_filled_orbital": {"eV": -0.26, "percent_on_the_guest": 1}, "lowest_empty_orbital": {"eV": 0.29, "percent_on_the_guest": 1}}, "-1": {"no_atom_moved_in_this_functional": true, "nearest_atoms_Å": {"S": [1.8, 1.8, 1.8, 2.9], "W": [2.23, 2.64]}, "guest_off_its_site_Å": 1.1, "largest_move_of_a_host_atom_Å": 0.68, "the_cell's_moment_μB": 1, "moment_on_the_guest_μB": 0.01, "highest_filled_orbital": {"eV": 0.42, "percent_on_the_guest": 1}, "lowest_empty_orbital": {"eV": 0.79, "percent_on_the_guest": 1}}, "-2": {"is_settled": false, "no_atom_moved_in_this_functional": true, "nearest_atoms_Å": {"S": [1.75, 1.76, 1.76, 3.23, 3.32, 3.37]}, "guest_off_its_site_Å": 1.23, "largest_move_of_a_host_atom_Å": 0.13, "the_cell's_moment_μB": 2, "moment_on_the_guest_μB": 0.33, "highest_filled_orbital": {"eV": 0.8, "percent_on_the_guest": 6}, "lowest_empty_orbital": {"eV": 0.99, "percent_on_the_guest": 0}}, "-3": {"no_atom_moved_in_this_functional": true, "nearest_atoms_Å": {"S": [1.75, 1.75, 1.75, 3.29, 3.3, 3.31]}, "guest_off_its_site_Å": 1.19, "largest_move_of_a_host_atom_Å": 0.13, "the_cell's_moment_μB": 1, "moment_on_the_guest_μB": 0.33, "highest_filled_orbital": {"eV": 1.12, "percent_on_the_guest": 4}, "lowest_empty_orbital": {"eV": 1.44, "percent_on_the_guest": 0}}}}, "HSE06": {"moments_and_shares": "Hirshfeld's and Voronoi's, in our DFT code", "nearest_atoms_of_the_replaced_atom_Å": {"S": [2.39, 2.39, 2.4, 2.4, 2.4, 2.4]}, "by_charge": {"0": {"nearest_atoms_Å": {"S": [1.78, 1.79, 1.79, 2.9], "W": [2.21, 2.62]}, "guest_off_its_site_Å": 1.18, "largest_move_of_a_host_atom_Å": 0.66, "the_cell's_moment_μB": 0, "highest_filled_orbital": {"eV": -0.37, "percent_on_the_guest": 1}, "lowest_empty_orbital": {"eV": 0.61, "percent_on_the_guest": 1}}, "-1": {"nearest_atoms_Å": {"S": [1.79, 1.79, 1.79, 2.9], "W": [2.22, 2.64]}, "guest_off_its_site_Å": 1.11, "largest_move_of_a_host_atom_Å": 0.67, "the_cell's_moment_μB": 1, "moment_on_the_guest_μB": 0.01, "highest_filled_orbital": {"eV": 0.34, "percent_on_the_guest": 1}, "lowest_empty_orbital": {"eV": 1.21, "percent_on_the_guest": 1}}, "-2": {"nearest_atoms_Å": {"S": [1.82, 1.84, 1.85, 1.89], "W": [3.01, 3.02]}, "guest_off_its_site_Å": 0.79, "largest_move_of_a_host_atom_Å": 0.88, "the_cell's_moment_μB": 0, "highest_filled_orbital": {"eV": 0.79, "percent_on_the_guest": 2}, "lowest_empty_orbital": {"eV": 1.87, "percent_on_the_guest": 0}}}}, "DD-RSH-CAM": {"moments_and_shares": "Hirshfeld's and Voronoi's, in our DFT code", "nearest_atoms_of_the_replaced_atom_Å": {"S": [2.39, 2.39, 2.4, 2.4, 2.4, 2.4]}, "by_charge": {"0": {"nearest_atoms_Å": {"S": [1.78, 1.79, 1.79, 2.91], "W": [2.21, 2.62]}, "guest_off_its_site_Å": 1.18, "largest_move_of_a_host_atom_Å": 0.66, "the_cell's_moment_μB": 0, "highest_filled_orbital": {"eV": -0.33, "percent_on_the_guest": 1}, "lowest_empty_orbital": {"eV": 0.69, "percent_on_the_guest": 1}}, "-1": {"nearest_atoms_Å": {"S": [1.79, 1.79, 1.79, 2.9], "W": [2.22, 2.64]}, "guest_off_its_site_Å": 1.11, "largest_move_of_a_host_atom_Å": 0.68, "the_cell's_moment_μB": 1, "moment_on_the_guest_μB": 0.01, "highest_filled_orbital": {"eV": 0.37, "percent_on_the_guest": 1}, "lowest_empty_orbital": {"eV": 1.26, "percent_on_the_guest": 1}}, "-2": {"nearest_atoms_Å": {"S": [1.82, 1.84, 1.85, 1.89], "W": [3.01, 3.02]}, "guest_off_its_site_Å": 0.8, "largest_move_of_a_host_atom_Å": 0.89, "the_cell's_moment_μB": 0, "highest_filled_orbital": {"eV": 0.78, "percent_on_the_guest": 2}, "lowest_empty_orbital": {"eV": 1.95, "percent_on_the_guest": 0}}}}}, "structure": {"host": {"relaxed_in": "r²SCAN+rVV10", "relaxed_by": "our DFT code", "cell": {"a": 3.17, "c": 12.494}, "sites": [["W", "2c", "1/3", "2/3", 0.25], ["S", "4f", "1/3", "2/3", 0.6249]], "starting_structure": "a measured one from the Crystallography Open Database"}, "defect_in_r²SCAN+rVV10": {"supercell_vectors_Å": [[9.511, 0.0, 0.0], [4.756, 8.237, 0.0], [0.0, 0.0, 12.494]], "the_16_nearest_atoms_from_the_guest_by_charge_Å": {"0": [["S", -1.57, 0.2, 0.83], ["S", 0.86, 0.37, -1.53], ["S", 1.31, 0.09, 1.23], ["W", 1.31, -1.75, -0.35], ["W", -1.87, -1.76, -0.53], ["S", -1.96, 0.01, -2.16], ["S", -0.31, -2.71, 1.13], ["W", 2.87, 1.08, -0.37], ["S", -0.27, 2.93, 1.1], ["S", -0.24, -2.66, -2.01], ["S", -0.27, 2.95, -2.0], ["W", -3.41, 1.01, -0.57], ["W", 1.29, 3.81, -0.43], ["S", 2.93, -2.63, 1.14], ["W", -1.81, 3.81, -0.47], ["S", 2.91, 2.89, 1.14]], "-1": [["S", -1.58, 0.21, -0.82], ["S", 0.89, 0.33, 1.52], ["S", 1.31, 0.08, -1.24], ["W", 1.31, -1.77, 0.33], ["W", -1.88, -1.78, 0.51], ["S", -1.97, -0.02, 2.14], ["S", -0.32, -2.72, -1.15], ["W", 2.89, 1.02, 0.35], ["S", -0.28, 2.9, -1.13], ["S", -0.24, -2.68, 1.98], ["S", -0.28, 2.9, 1.97], ["W", -3.44, 0.98, 0.53], ["W", 1.3, 3.78, 0.4], ["S", 2.92, -2.67, -1.17], ["W", -1.84, 3.78, 0.44], ["S", 2.89, 2.86, -1.16]], "-2, not settled": [["S", -1.49, -0.87, -0.29], ["S", 1.49, -0.89, -0.27], ["S", -0.02, 1.74, -0.27], ["S", -1.49, -0.87, 2.74], ["S", 1.56, -0.92, 2.79], ["S", -0.01, 1.85, 2.82], ["W", -1.58, -2.77, 1.28], ["W", -3.19, -0.01, 1.29], ["W", 1.55, 2.77, 1.32], ["W", 3.18, -0.05, 1.32], ["W", 1.57, -2.79, 1.29], ["W", -1.61, 2.76, 1.3], ["S", 0.0, -0.01, -3.46], ["S", 3.14, 1.8, -0.23], ["S", -3.19, 1.83, -0.26], ["S", 0.0, -3.7, -0.28]], "-3": [["S", -1.49, -0.86, -0.29], ["S", 0.0, 1.72, -0.3], ["S", 1.49, -0.87, -0.29], ["S", 0.0, 1.8, 2.75], ["S", -1.57, -0.91, 2.75], ["S", 1.58, -0.92, 2.76], ["W", 1.58, 2.75, 1.26], ["W", -1.59, 2.76, 1.27], ["W", 3.19, -0.01, 1.27], ["W", -3.2, -0.01, 1.26], ["W", 1.61, -2.76, 1.27], ["W", -1.61, -2.77, 1.26], ["S", 0.0, 0.0, -3.51], ["S", 0.01, -3.66, -0.29], ["S", -3.17, 1.84, -0.3], ["S", 3.18, 1.83, -0.3]]}}}, "notes": {"on all the methods": ["Charges from +2 to −4 were calculated, in a supercell of 54 atoms whose images lie 9.5 Å apart. There, at one mean-value k-point, away from Γ, VASP relaxed 118 defect structures with PBEsol, and then, with r²SCAN+rVV10, the best at each charge that the defect held. A relaxation stops, often at its first step in the second functional, once it is predicted to gain under 4 meV more in the first or 8 meV in the second (16 after its first step), and that gain is counted. One that runs out of steps may have up to 50 meV left. The size correction (after Kumagai and Oba) uses a static permittivity of 5.4 to 13.3 by axis. That correction takes the crystal as uniform, and served for the search's comparisons of sites, structures and spins in PBEsol and r²SCAN+rVV10, and for relaxation energies. For the formation energies and levels it was then replaced, in each functional and supercell, by a like correction for a Gaussian charge in a stack of dielectric slabs, one for each layer, with 0.8 Å of vacuum between them and the same overall permittivities. That includes a dipole across the nearest gap between layers, whose size was matched to the far atoms' potentials. None of the tests against measurements used the slabs. Of the structures in PBEsol, 60 began from random distortions, at charges of +1, 0, −1, −2 and −3, and six of these came to no usable end. Where PBEsol left other forms near the best there, the lowest few were relaxed in r²SCAN+rVV10 too. Last, seven in PBEsol began from the best structure of a nearby charge. That stage, with its finds carried to nearby charges, lowered the first supercell's own state by 0.08 eV at +1, 0.18 eV at 0 and 0.16 eV at −1. Afterwards the best structure was relaxed again in r²SCAN+rVV10 with another net moment: 0 μB at −2 and 2 μB at −4. Such starting structures were picked by the spins that a hybrid or a second code had found in a first pass, by close d orbitals, or by the next charge's new spin. That gave no clearly lower state that is counted. With 2 μB at −4 it came to no usable end. With 0 μB at −2 it is lower in the first supercell but higher in the larger one, and isn't counted.", "An electron that might trap itself beside it wasn't sought.", "Only the nearest neighbours are listed, so longer bonds may be left out.", "Every value leaves out spin–orbit coupling, which in r²SCAN+rVV10 narrows the host's gap by 0.05 eV (4%).", "The host was relaxed with its symmetry kept. On a coarser k-mesh that both codes took, VASP's gap with the supercell's PAW files differs from our DFT code's in HSE06 by +0.033 eV (+2.1%), and in DD-RSH-CAM by +0.042 eV (+2.6%). The conduction-band bottom is set by our DFT code's gap, so depths below it from VASP's cells would change by as much against VASP's own.", "DD-RSH-CAM's share of exact exchange comes from the electronic permittivity in r²SCAN, and wasn't made self-consistent. Fitted to the screening in the random-phase approximation on r²SCAN's bands, its inverse range is 1.40 Å⁻¹.", "The search can still miss a lower structure. In 91 settled defects of a random sample, twelve further random starting structures at each charge that they held lowered the least energy at some Fermi level by over 0.1 eV in 11, in r²SCAN's first supercell. The median of those falls was 0.4 eV (17% of the gap), and the largest 1.9 eV. Counting unstable charges too, 27 of 424 states fell by over 0.1 eV. This record's values include no such further random structures.", "At a charge of +1, 0 and −1, the stage with random starts replaced the search's earlier state, for a gain of under 0.5 eV. That earlier state didn't go on to any larger supercell or hybrid, where it could be the lower. ", "To scale any error here, 0.1 eV is 6.3% of this crystal's gap in HSE06. The tests and other runs of ours that the methods' notes cite mostly used earlier builds of the programs."], "on r²SCAN+rVV10": ["Aligned by the mean electrostatic potential, HSE06's valence-band top lies 0.25 eV below r²SCAN+rVV10's, and its conduction-band bottom 0.19 eV above r²SCAN+rVV10's, whose gap is 1.15 eV with the supercell's settings. Unless it is said below, a deep level stays put while those edges move, so its depth changes by that edge's shift.", "With r²SCAN+rVV10, VASP also relaxed the states that are stable or nearly so in a larger supercell, of 114 atoms whose images lie 13.8 Å apart, and corrected them likewise. That changed their energies by +0.15 eV at +1, +0.09 eV at 0, +0.07 eV at −1, +0.02 eV at −2 and −0.07 eV at −3. In that cell they and the perfect crystal were last relaxed with four k-points in place of one, which by itself changed their energies by up to 0.02 eV. But at +1 the run with four can't be used, as it didn't finish, moved the far atoms too or brought one of the defect's levels into a band. So the energy there is less sure, and takes that change from the nearest charge that has its own. The results include those changes, while the structures and the relaxation that follows a capture are the first cell's. Any other charge takes the change of the nearest one that was repeated. Counting from the valence-band top, the first cell alone gave (0/−1) at 0.62 eV; (−1/−2) at 1.26 eV; (−2/−3) at 1.52 eV.", "Where one more hole or electron leaves the structure and the other spins much as they were, the number of such carriers that are taken to move with their band edge grows by at most one, and beyond the stable charges it doesn't fall. ", "No positive state was found to be stable in the gap (though the crossing (+1/0) lies only 0.12 eV inside the valence band).", "At a charge of 0, it has 3 S at 1.80 Å, where W had 6 S at 2.41 Å (of which 3 S are now 2.91 to 3.57 Å away), and lies 1.2 Å off the site. At a charge of −1, with one unpaired electron and 59% of the atoms' spin on two W, it has 3 S at 1.80 Å, where W had 6 S at 2.41 Å (of which 3 S are now 2.90 to 3.52 Å away), and lies 1.1 Å off the site. At a charge of −2, with two unpaired electrons and 61% of the atoms' spin on one C and three W, it has 3 S at 1.75 Å, where W had 6 S at 2.41 Å (of which 3 S are now 3.23 to 3.37 Å away), and lies 1.2 Å off the site. At a charge of −3, with one unpaired electron and 48% of the atoms' spin on one C, it has 3 S at 1.75 Å, where W had 6 S at 2.41 Å (of which 3 S are now 3.30 Å away), and lies 1.2 Å off the site.", "At a charge of 0 the defect can capture an electron from the conduction-band bottom, which frees 0.98 eV. The atoms then move, by 2.7 amu^½ Å in mass-weighted distance, and give 0.05 eV to phonons, so the emission peaks at 0.93 eV. They relax too little within the cell for the phonons' energy to be told from noise, but by a classical estimate the band is 0.12 eV wide at half its height at 300 K. As it came, that energy is 35 meV, for a Huang–Rhys factor of 1.4, which is only for information. The two states' parabolas cross 4.4 eV up, which is the classical barrier to capture without light. Any error in HSE06's gap passes into these energies. With so little relaxation the barrier can't be told from noise either. In our tests of an earlier version of this method in GaN, emission peaks were 0.15 to 0.9 eV too low, or 4 to 26% of its gap.", "Each layer's mean position in its plane was held, since in a supercell one defect can make whole layers slide, as it couldn't in a large crystal. The spin isn't settled, since in the first supercell, with no unpaired electrons the charge of −2 lies only about 0.02 eV higher than with two. That near the conduction-band bottom, and at so high a charge, (−2/−3) may not lie in the gap at all, given the error of the correction for the cell's size.", "With the Fermi level at the valence-band top, the formation energy is 6.40 eV at a charge of +2 and 11.10 eV at −4. By these runs those charges are never stable, and in a larger cell the defect may not keep them.", "The level (−2/−3) lies inside r²SCAN's own conduction band, and would leave the gap if it moved with that edge to HSE06's. The charge −2 is stable by only 0.12 eV, which is within this method's error, so it may not be stable at all.", "The chemical potentials rest on energies at 0 K in r²SCAN+rVV10, by our DFT code, of the elements, the host and any competing phases, each relaxed within its symmetry and searched for lower magnetic states in small cells. Those phases were picked from lists of known and predicted crystals by earlier calculations and learned potentials' estimates, so one may have been missed. Unmeasured cells that seem to be only the host with a little of the guest weren't counted."], "on HSE06": ["Our DFT code then relaxed the perfect cell and ten of the defect's structures in HSE06, on the same lattice but without dispersion forces. The perfect cell's atoms moved by up to 0.01 Å, which gained 0.04 eV, and the defect's structures were given the same moves beforehand. The valence-band top and the gap of 1.59 eV are HSE06's by our DFT code for the crystal's own cell, whose atoms were relaxed likewise, but on a k-mesh and with its symmetry kept. That widened the gap by 0.01 eV.", "At each structure's end our DFT code searched for a lower electronic state, with the net spin free. The atoms were held in that search, so it can miss a state that is lower only once they have moved. At a charge of +2 it found a state 0.07 eV lower, with a net moment of 0.0 μB, which isn't counted, since a carrier is in a band or a wide orbital there, which gains too much by exchange with itself in so small a cell. At a charge of −4 the state that counts is that search's, with opposed moments and no net spin, and lies 0.35 eV below the state with no net spin from which the search began, which is part of its gain on relaxing.", "With r²SCAN+rVV10, VASP also relaxed the states that are stable or nearly so in a larger supercell, of 114 atoms whose images lie 13.8 Å apart, and corrected them likewise. That changed their energies by +0.15 eV at +1, +0.09 eV at 0, +0.07 eV at −1, +0.02 eV at −2 and −0.07 eV at −3. In that cell they and the perfect crystal were last relaxed with four k-points in place of one, which by itself changed their energies by up to 0.02 eV. But at +1 the run with four can't be used, as it didn't finish, moved the far atoms too or brought one of the defect's levels into a band. So the energy there is less sure, and takes that change from the nearest charge that has its own. HSE06 wasn't run in that cell, and its energies at those charges are given the same changes. Any other charge takes the change of the nearest one that was repeated.", "As the Fermi level rises through the gap, the defect's charge goes from 0 to −1, then −2. (0/−1) lies 0.45 eV above the valence-band top and 1.14 eV below the conduction-band bottom. (−1/−2) lies 0.92 eV above the valence-band top and 0.67 eV below the conduction-band bottom. No positive state was found to be stable in the gap (though the crossing (+1/0) lies only 0.24 eV inside the valence band).", "Counting from the valence-band top, the study from r²SCAN+rVV10's energies, in HSE06's gap of 1.58 eV on r²SCAN's structure, has (0/−1) at 0.60 eV; (−1/−2) at 1.20 eV; (−2/−3) at 1.43 eV.", "At a charge of 0, it has 3 S at 1.79 Å, where W had 6 S at 2.40 Å (of which 3 S are now 2.90 to 3.56 Å away), and lies 1.2 Å off the site. At a charge of −1, with one unpaired electron and 50% of the atoms' spin on two W, it has 3 S at 1.79 Å, where W had 6 S at 2.40 Å (of which 3 S are now 2.90 to 3.52 Å away), and lies 1.1 Å off the site. At a charge of −2, it has 4 S at 1.82 to 1.89 Å, where W had 6 S at 2.40 Å (of which 2 S are now 3.18 to 3.21 Å away), and lies 0.8 Å off the site, and one S atom has moved 0.9 Å towards the defect's site.", "The defect's own relaxation in HSE06 gained 0.01 eV at +2, 0.01 eV at +1, 0.01 eV at 0, 0.01 eV at −1, 0.01 eV at −2, 0.01 eV at −3 and 0.36 eV at −4.", "At a charge of −2 the defect can capture a hole from the valence-band top, which frees 0.92 eV. Its luminescence isn't settled, since in one parabola the forces would account for under half of the relaxation within the cell (as where a bond forms or breaks, or more rarely where one k-point sets the two states' unlike orientations apart in energy). The atoms then move, by 4.9 amu^½ Å in mass-weighted distance. Any error in HSE06's gap passes into these energies.", "Each layer's mean position in its plane was held, since in a supercell one defect can make whole layers slide, as it couldn't in a large crystal."], "on DD-RSH-CAM": ["Our DFT code then relaxed the perfect cell and ten of the defect's structures in DD-RSH-CAM, on the same lattice but without dispersion forces. The perfect cell's atoms moved by up to 0.01 Å, which gained 0.03 eV, and the defect's structures were given the same moves beforehand. The valence-band top and the gap of 1.62 eV are DD-RSH-CAM's by our DFT code for the crystal's own cell, whose atoms were relaxed likewise, but on a k-mesh and with its symmetry kept. That widened the gap by 0.01 eV. DD-RSH-CAM's share of exact exchange falls from 100% at short range to 9% at long range, which is the inverse of the crystal's electronic permittivity, and is half way between at 0.3 Å. Where a band edge is made of d levels whose shell isn't full, DD-RSH-CAM's gap can be far too wide: by 1 to 3 eV in the monoxides from MnO to NiO (Liu et al., 2020, J. Phys.: Condens. Matter 32, 015502). In our tests it is 0.7 eV too wide in TiO₂, whose shell is empty, and in LiCoO₂, whose cobalt has no moment, it is 6.5 eV where HSE06 gives 4.2.", "At each structure's end our DFT code searched for a lower electronic state, with the net spin free. The atoms were held in that search, so it can miss a state that is lower only once they have moved. At a charge of +2 it found a state 0.04 eV lower, with a net moment of 0.0 μB, which isn't counted, since a carrier is in a band or a wide orbital there, which gains too much by exchange with itself in so small a cell. At a charge of −4 the state that counts is that search's, with opposed moments and no net spin, and lies 0.30 eV below the state with no net spin from which the search began, which is part of its gain on relaxing.", "With r²SCAN+rVV10, VASP also relaxed the states that are stable or nearly so in a larger supercell, of 114 atoms whose images lie 13.8 Å apart, and corrected them likewise. That changed their energies by +0.15 eV at +1, +0.09 eV at 0, +0.07 eV at −1, +0.02 eV at −2 and −0.07 eV at −3. In that cell they and the perfect crystal were last relaxed with four k-points in place of one, which by itself changed their energies by up to 0.02 eV. But at +1 the run with four can't be used, as it didn't finish, moved the far atoms too or brought one of the defect's levels into a band. So the energy there is less sure, and takes that change from the nearest charge that has its own. DD-RSH-CAM wasn't run in that cell, and its energies at those charges are given the same changes. Any other charge takes the change of the nearest one that was repeated.", "As the Fermi level rises through the gap, the defect's charge goes from 0 to −1, then −2. (0/−1) lies 0.50 eV above the valence-band top and 1.12 eV below the conduction-band bottom. (−1/−2) lies 0.93 eV above the valence-band top and 0.69 eV below the conduction-band bottom. No positive state was found to be stable in the gap (though the crossing (+1/0) lies only 0.19 eV inside the valence band).", "Counting from the valence-band top, the study from r²SCAN+rVV10's energies, in HSE06's gap of 1.6 eV, has (0/−1) at 0.60 eV; (−1/−2) at 1.20 eV; (−2/−3) at 1.43 eV. That puts (0/−1) 0.98 eV, (−1/−2) 0.38 eV and (−2/−3) 0.15 eV below HSE06's conduction-band bottom.", "At a charge of 0, it has 3 S at 1.79 Å, where W had 6 S at 2.40 Å (of which 3 S are now 2.91 to 3.57 Å away), and lies 1.2 Å off the site. At a charge of −1, with one unpaired electron and 50% of the atoms' spin on two W, it has 3 S at 1.79 Å, where W had 6 S at 2.40 Å (of which 3 S are now 2.90 to 3.52 Å away), and lies 1.1 Å off the site. At a charge of −2, it has 4 S at 1.82 to 1.89 Å, where W had 6 S at 2.40 Å (of which 2 S are now 3.18 to 3.21 Å away), and lies 0.8 Å off the site, and one S atom has moved 0.9 Å towards the defect's site.", "The defect's own relaxation in DD-RSH-CAM gained 0.01 eV at +2, 0.01 eV at +1, 0.01 eV at 0, 0.01 eV at −1, 0.01 eV at −2, 0.01 eV at −3 and 0.30 eV at −4.", "At a charge of −2 the defect can capture a hole from the valence-band top, which frees 0.93 eV. Its luminescence isn't settled, since in one parabola the forces would account for under half of the relaxation within the cell (as where a bond forms or breaks, or more rarely where one k-point sets the two states' unlike orientations apart in energy). The atoms then move, by 4.9 amu^½ Å in mass-weighted distance. Any error in DD-RSH-CAM's gap passes into these energies.", "Each layer's mean position in its plane was held, since in a supercell one defect can make whole layers slide, as it couldn't in a large crystal."]}, "run_times": ["HSE06 single point, with a search for lower states, in our DFT code (54 atoms): 15 s on one H200.", "HSE06 relaxation, with a search for lower states, in our DFT code, 9 runs (54 atoms): 10 to 31 s each on one H200.", "HSE06 band edges of the host in our DFT code, 2 runs (6 atoms): 7 to 10 s each on 16 vCPUs (AMD EPYC, Intel Xeon).", "HSE06 relaxation of the host's own cell in our DFT code (6 atoms): 15 s on 8 vCPUs (AMD EPYC).", "HSE06 relaxation, with a search for lower states, in our DFT code, 2 runs (54 atoms): 1,046 to 1,054 s each on 8 vCPUs (AMD EPYC, Intel Xeon).", "DD-RSH-CAM single point, with a search for lower states, in our DFT code (54 atoms): 21 s on one H200.", "DD-RSH-CAM relaxation, with a search for lower states, in our DFT code, 9 runs (54 atoms): 17 to 44 s each on one H200.", "DD-RSH-CAM band edges of the host in our DFT code, 2 runs (6 atoms): 7 to 14 s each on 16 vCPUs (AMD EPYC, Intel Xeon).", "DD-RSH-CAM relaxation of the host's own cell in our DFT code (6 atoms): 13 s on 8 vCPUs (AMD EPYC).", "DD-RSH-CAM relaxation, with a search for lower states, in our DFT code, 2 runs (54 atoms): 788 to 1,145 s each on 8 vCPUs (Intel Xeon).", "HSE06 single point, with a search for lower states, in our DFT code (54 atoms): 16 s on one H100.", "HSE06 relaxation, with a search for lower states, in our DFT code (54 atoms): 23 s on one H100.", "DD-RSH-CAM single point, with a search for lower states, in our DFT code (54 atoms): 25 s on one H100.", "DD-RSH-CAM relaxation, with a search for lower states, in our DFT code (54 atoms): 27 s on one H100.", "HSE06 single point of a reference in our DFT code, 2 runs (1 to 4 atoms): 16 s each on 8 vCPUs (AMD EPYC).", "r²SCAN+rVV10 single point, with a search for lower states, in our DFT code, 5 runs (54 atoms): 38 to 111 s each on 8 vCPUs (AMD EPYC, Intel Xeon).", "r²SCAN+rVV10 single point of a reference in our DFT code, 2 runs (1 to 4 atoms): 4 to 9 s each on 8 vCPUs (AMD EPYC, Intel Xeon).", "G₀W₀ of the host in our DFT code (6 atoms): 12 s on 16 vCPUs (Intel Xeon).", "G₀W₀ of a doped supercell in our DFT code (54 atoms): 52 s on 16 vCPUs (Intel Xeon)."]}